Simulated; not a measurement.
{"formula": "Sc4MgAu5", "space_group": "P4/mmm", "property": "Bader charges", "method": {"name": "r²SCAN, with Bader's analysis of the density", "program": "our DFT code", "known_error": "In our tests on over 100 crystals, our DFT code's and VASP's mean charges of an element differed by 0.01 e in the median, and by about 0.3 e at most, in perchlorates, where our DFT code's match a calculation with all the electrons."}, "notes": ["Sites are numbered by element in the order of the structure's list, and are given only where an element's atoms differ by 0.05 e or more.", "A Bader charge is not an oxidation state: in a salt it's usually smaller, and in an alloy it also counts how the atoms share the space.", "Our own script averages the atoms' charges, and gives any maximum of the density on a bond between two like atoms of a non-metal or metalloid to those atoms.", "Electrons between the atoms, as in an electride, count as an atom's unless the density has a maximum there.", "The values leave out spin–orbit coupling."], "structure": {"cell": {"a": 3.363, "c": 16.853}, "sites": [["Sc", "2g", 0, 0, 0.1952], ["Sc", "2g", 0, 0, 0.3989], ["Mg", "1a", 0, 0, 0], ["Au", "1d", 0.5, 0.5, 0.5], ["Au", "2h", 0.5, 0.5, 0.0993], ["Au", "2h", 0.5, 0.5, 0.2985]], "relaxed_in": "r²SCAN", "starting_structure": "a calculated one from the Alexandria database"}, "values": {"mean_charges_e": {"Sc": 1.66, "Mg": 1.59, "Au": -1.65}, "charges_of_unlike_sites_e": {"Au1": -1.66, "Au2": -1.68, "Au3": -1.62}, "mean_basin_volumes_Å3": {"Sc": 10.9, "Mg": 6.1, "Au": 28.2}}, "ground_state": {"method": "r²SCAN", "program": "our DFT code", "energy_above_hull_meV_per_atom": 17, "magnetic_order": "none"}, "run_times": {"this_property": ["Our DFT code, r²SCAN single point with Bader charges (10 atoms, 484 k-points): 23 s on 4 vCPUs (AMD EPYC)."]}}